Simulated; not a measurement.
{"molecule": "C3H6", "what": "How propene ionises, takes up an electron and breaks into ions, in the gas", "formula": "C3H6", "smiles": "C=CC", "about": "Each species is calculated as one molecule in vacuum, in its lowest form found. Molecules are chosen to fill series, and some have never been made.", "series": ["The ions of fluoropropenes, in the gas", "The ions of unsaturated hydrocarbons, in the gas", "Ions by the loss of CH3 from unsaturated hydrocarbons, in the gas", "Ions by the loss of H from fluoropropenes, in the gas", "Ions by the loss of H from unsaturated hydrocarbons, in the gas"], "method": {"program": "PySCF 2.15.1, with density fitting. Our own code converges most of its orbitals, by direct minimisation, moves the atoms, and does some of its sums in a faster order.", "structures": "Relaxed in ωB97X-D3(BJ) and def2-TZVP (def2-SVP on C and H past 12 atoms), with core potentials beyond Kr, and with diffuse s and p functions for an anion. Differences of its forces gave the harmonic vibrations. Hirshfeld's charges and spins rest on spherical, spin-restricted Hartree–Fock atoms in their ground configurations, with fractional fillings.", "search": "A neutral's shapes, conformers and spins were searched with the learned potential OrbMol-v2, and then with DFT. Each ion was relaxed in its likely spins, first in def2-SVP, from the neutral's structure, from forms that the potential proposed and, with up to 8 atoms, from stretched and bent ones. It's the lowest form that any start reached, even if its bonds changed. Other isomers weren't searched for, and may lie lower.", "energies": "Differences of single points on those structures, with all electrons and scalar relativity (X2C), in x2c-TZVPPall with diffuse s, p and d functions (on H, x2c-TZVPall with a diffuse s). Each electronic state is the lowest found in ωB97X-D3(BJ), and the other methods start from it. Open shells are unrestricted, and so is a singlet where that was found to lower it. The main method is ωB97M-V, whose VV10 term is added after convergence, and B2GP-PLYP is a double hybrid. Each species has the spin that is lowest in ωB97M-V, unless all three other functionals put another lower. PBE0, and r²SCAN more so, tend to spread a hole or an extra electron too widely, which makes such ions too stable. An anion counts only if it holds its electron, in ωB97M-V and at its own structure, since the energy of one that doesn't depends on the basis.", "CCSD(T)": "On BHandHLYP's determinant of the same state, in x2c-QZVPPall with diffuse s to f functions (on H, x2c-TZVPPall with diffuse s and p). The empty orbitals are cut to the natural ones with fillings over about 10⁻⁴, and MP2 adds the rest. The valence is correlated, with the outer core of groups 1 to 12 and the filled d shell of groups 13 and 14. It isn't extrapolated to a complete basis.", "shared_terms": "Every method's value includes the same spin–orbit shift, from two-component X2C with Boettger's screening, in a split-valence basis, with 30% exact and 70% non-collinear Slater exchange, whose spin part is scaled where a transition metal's spin would otherwise change. In tests that scaling itself lowered a state by up to 0.14 eV (2% of an ionisation energy), and which states had it isn't recorded. The shift can also miss much of a degenerate level's lowering, which matters most in small radicals of heavy metals. Adiabatic values and thresholds are for 0 K, with the same unscaled zero-point energies. Vertical ones have none. An affinity is positive where the anion lies below the neutral.", "neutrals_whose_search_was_refined_in_PBE0-D3(BJ)_in_dft": ["C3H6", "C2H3", "CH3", "allyl"]}, "checks_against_measurements": ["On 58 measured vertical ionisation energies of main-group molecules (all closed-shell, and mostly halides, hydrides and organics), ωB97M-V is off by a mean of 0.14 eV (1.3%), which passes the limit of 3% that was set beforehand, as do its trends. Its mean signed error is -0.7%, and its largest is 0.64 eV. Its differences between related molecules are 8% off, and 123 of the 123 that are clearly not zero have the right sign. The other methods' mean errors are PBE0-D3(BJ) 2.6% on 58, r²SCAN-D4 3.9% on 58, B2GP-PLYP-D3(BJ) 1.5% on 58, CCSD(T) 0.8% on 57.", "On 34 measured adiabatic ionisation energies of main-group molecules (mostly small hydrides, halides and alkyls, and none of Ga, In, Sn or Zn), ωB97M-V is off by a mean of 0.16 eV (1.6%), which passes the limit of 3% that was set beforehand, as do its trends. Its mean signed error is -1.5%, and its largest is 0.49 eV. Its differences between related molecules are 6% off, and 62 of the 63 that are clearly not zero have the right sign. The other methods' mean errors are PBE0-D3(BJ) 2.0% on 52, r²SCAN-D4 2.6% on 52, B2GP-PLYP-D3(BJ) 1.4% on 52, CCSD(T) 0.7% on 52. Cases that ωB97M-V was probably fitted to don't count for it.", "On 16 measured thresholds of dissociative ionisation (of halomethanes, three hydrides and three carbonyls), ωB97M-V is off by a mean of 0.25 eV (2.1%), which passes the limit of 3% that was set beforehand, as do its trends. Its mean signed error is -2.1%, and its largest is 0.86 eV. Its differences between related molecules are 8% off, and 20 of the 21 that are clearly not zero have the right sign. The other methods' mean errors are PBE0-D3(BJ) 0.8% on 16, r²SCAN-D4 2.1% on 16, B2GP-PLYP-D3(BJ) 4.0% on 16, CCSD(T) 1.0% on 14.", "Vertical affinities and the other thresholds have no check of their own."], "check_of_the_search": "120 of these molecules, of up to 25 atoms, were drawn at random and calculated again from other starts, with twice the search. Of 63 main-group ones, 59 kept their ionisation energies and adiabatic affinity within 0.05 eV (about 0.5% of an ionisation energy), and in 1 a value changed by over 0.2 eV or only one search found the ion. Of 57 with a transition metal, 54 kept their ionisation energies and adiabatic affinity within 0.05 eV (about 0.5% of an ionisation energy), and in none a value changed by over 0.2 eV or only one search found the ion.", "check_in_a_second_code": "Psi4 1.11 repeated ωB97M-V's single points for 56 small molecules drawn at random, from its own first guess and with no search for the electronic state. Of 99 adiabatic ionisation energies and affinities, 88 agree within 0.02 eV (about 0.2% of an ionisation energy, or 1% of an affinity), and 9 differ by over 0.1 eV. In 8 of those Psi4's total energies are the higher, as they would be if it stopped in a higher state. The median difference is 0.3 meV. ", "ionisation": {"vertical_ionisation_energy": {"eV": {"ωB97M-V": 9.79, "PBE0-D3(BJ)": 9.72, "r²SCAN-D4": 9.66, "B2GP-PLYP-D3(BJ)": 9.84, "CCSD(T)": 10.04}, "agreement": "They agree on its sign, and span 0.38 eV (4% of ωB97M-V's).", "of_which_eV": {"spin–orbit": 0.0}}, "adiabatic_ionisation_energy": {"eV": {"ωB97M-V": 9.44, "PBE0-D3(BJ)": 9.37, "r²SCAN-D4": 9.3, "B2GP-PLYP-D3(BJ)": 9.5, "CCSD(T)": 9.69}, "agreement": "They agree on its sign, and span 0.39 eV (4% of ωB97M-V's).", "of_which_eV": {"zero-point": -0.09, "spin–orbit": 0.0}}, "the_ion's_relaxation_from_the_neutral's_structure_in_ωB97M-V_eV": -0.26, "the_orbital_that_is_emptied_in_ωB97M-V": {"percent_on": {"C 2p": 90, "H 1s": 7}, "rms_radius_Å": 1.4, "without_that_electron_it_is_a": "doublet"}}, "attachment": {"notes": ["At the neutral's structure, C3H6⁻ isn't bound in these calculations, so no vertical affinity is given.", "No form of C3H6⁻ was found that holds its electron and lies less than 1 eV above C3H6, in ωB97X-D3(BJ) and without zero-point energy."]}, "breaking": {"a_threshold_is": "The least energy that an electron has to bring, for two parts at rest in their lowest forms. An ion can appear later than that, since no barrier or rate of breaking is calculated, and attachment happens only at the molecule's resonances, which aren't calculated either. A negative threshold means that the step gives out energy. To break a bond into neutrals or an ion pair, an electron usually has to excite the molecule first, which can take several eV more than the energy given. Only the breaks that are listed were calculated, and another, such as one within a ligand or the loss of H2 or HX, may need less.", "breaks": [{"parts": [{"species": "C2H3", "name": "vinyl radical", "spins": {"C2H3": "doublet", "C2H3⁺": "singlet", "C2H3⁻": "singlet"}, "in_ωB97M-V_eV": {"adiabatic ionisation energy": 8.45, "adiabatic electron affinity": 0.7}}, {"species": "CH3", "name": "methyl radical", "spins": {"CH3": "doublet", "CH3⁺": "singlet", "CH3⁻": "singlet"}, "in_ωB97M-V_eV": {"adiabatic ionisation energy": 9.74, "adiabatic electron affinity": 0.05}}], "thresholds": [{"bond dissociation energy at 0 K": "C3H6 → C2H3 + CH3", "eV": {"ωB97M-V": 4.33, "PBE0-D3(BJ)": 4.24, "r²SCAN-D4": 3.95, "B2GP-PLYP-D3(BJ)": 4.24, "CCSD(T)": 4.27}, "agreement": "They agree on its sign, and span 0.38 eV (9% of ωB97M-V's).", "of_which_eV": {"zero-point": -0.37, "spin–orbit": 0.0}}, {"dissociative ionisation": "e⁻ + C3H6 → C2H3⁺ + CH3 + 2 e⁻", "eV": {"ωB97M-V": 12.78, "PBE0-D3(BJ)": 12.94, "r²SCAN-D4": 12.71, "B2GP-PLYP-D3(BJ)": 12.82, "CCSD(T)": 12.89}, "agreement": "They agree on its sign, and span 0.23 eV (2% of ωB97M-V's).", "of_which_eV": {"zero-point": -0.42, "spin–orbit": 0.0}, "dissociation_energy_of_C3H6⁺_into_these_in_ωB97M-V_eV": 3.34}, {"dissociative ionisation": "e⁻ + C3H6 → C2H3 + CH3⁺ + 2 e⁻", "eV": {"ωB97M-V": 14.07, "PBE0-D3(BJ)": 14.23, "r²SCAN-D4": 14.1, "B2GP-PLYP-D3(BJ)": 14.02, "CCSD(T)": 14.08}, "agreement": "They agree on its sign, and span 0.21 eV (1% of ωB97M-V's).", "of_which_eV": {"zero-point": -0.33, "spin–orbit": 0.0}, "dissociation_energy_of_C3H6⁺_into_these_in_ωB97M-V_eV": 4.62}, {"dissociative attachment": "e⁻ + C3H6 → C2H3⁻ + CH3", "eV": {"ωB97M-V": 3.63, "PBE0-D3(BJ)": 3.72, "r²SCAN-D4": 3.49, "B2GP-PLYP-D3(BJ)": 3.64, "CCSD(T)": 3.6}, "agreement": "They agree on its sign, and span 0.23 eV (6% of ωB97M-V's).", "of_which_eV": {"zero-point": -0.39, "spin–orbit": 0.0}}, {"dissociative attachment": "e⁻ + C3H6 → C2H3 + CH3⁻", "eV": {"ωB97M-V": 4.28, "PBE0-D3(BJ)": 4.31, "r²SCAN-D4": 4.08, "B2GP-PLYP-D3(BJ)": 4.29, "CCSD(T)": 4.22}, "agreement": "They agree on its sign, and span 0.23 eV (5% of ωB97M-V's).", "of_which_eV": {"zero-point": -0.4, "spin–orbit": 0.0}}, {"ion pair": "e⁻ + C3H6 → C2H3⁺ + CH3⁻ + e⁻", "eV": {"ωB97M-V": 12.73, "PBE0-D3(BJ)": 13.01, "r²SCAN-D4": 12.84, "B2GP-PLYP-D3(BJ)": 12.86, "CCSD(T)": 12.84}, "agreement": "They agree on its sign, and span 0.28 eV (2% of ωB97M-V's).", "of_which_eV": {"zero-point": -0.45, "spin–orbit": 0.0}}]}, {"parts": [{"species": "allyl", "name": "allyl radical", "spins": {"allyl": "doublet", "allyl⁺": "singlet", "allyl⁻": "singlet"}, "in_ωB97M-V_eV": {"adiabatic ionisation energy": 8.01, "adiabatic electron affinity": 0.49}}, {"species": "H", "name": "hydrogen atom", "spins": {"H": "doublet", "H⁺": "singlet", "H⁻": "singlet"}, "in_ωB97M-V_eV": {"adiabatic ionisation energy": 13.45, "adiabatic electron affinity": 0.76}}], "thresholds": [{"bond dissociation energy at 0 K": "C3H6 → allyl + H", "eV": {"ωB97M-V": 3.7, "PBE0-D3(BJ)": 3.53, "r²SCAN-D4": 3.42, "B2GP-PLYP-D3(BJ)": 3.65, "CCSD(T)": 3.72}, "agreement": "They agree on its sign, and span 0.30 eV (8% of ωB97M-V's).", "of_which_eV": {"zero-point": -0.38, "spin–orbit": 0.0}}, {"dissociative ionisation": "e⁻ + C3H6 → allyl⁺ + H + 2 e⁻", "eV": {"ωB97M-V": 11.71, "PBE0-D3(BJ)": 11.71, "r²SCAN-D4": 11.73, "B2GP-PLYP-D3(BJ)": 11.62, "CCSD(T)": 11.81}, "agreement": "They agree on its sign, and span 0.19 eV (2% of ωB97M-V's).", "of_which_eV": {"zero-point": -0.31, "spin–orbit": 0.0}, "dissociation_energy_of_C3H6⁺_into_these_in_ωB97M-V_eV": 2.27}, {"dissociative ionisation": "e⁻ + C3H6 → allyl + H⁺ + 2 e⁻", "eV": {"ωB97M-V": 17.15, "PBE0-D3(BJ)": 17.17, "r²SCAN-D4": 17.03, "B2GP-PLYP-D3(BJ)": 17.22, "CCSD(T)": 17.32}, "agreement": "They agree on its sign, and span 0.29 eV (2% of ωB97M-V's).", "of_which_eV": {"zero-point": -0.38, "spin–orbit": 0.0}, "dissociation_energy_of_C3H6⁺_into_these_in_ωB97M-V_eV": 7.71}, {"dissociative attachment": "e⁻ + C3H6 → allyl⁻ + H", "eV": {"ωB97M-V": 3.21, "PBE0-D3(BJ)": 3.13, "r²SCAN-D4": 3.09, "B2GP-PLYP-D3(BJ)": 3.18, "CCSD(T)": 3.24}, "agreement": "They agree on its sign, and span 0.15 eV (5% of ωB97M-V's).", "of_which_eV": {"zero-point": -0.45, "spin–orbit": 0.0}}, {"dissociative attachment": "e⁻ + C3H6 → allyl + H⁻", "eV": {"ωB97M-V": 2.94, "PBE0-D3(BJ)": 2.94, "r²SCAN-D4": 2.74, "B2GP-PLYP-D3(BJ)": 3.14, "CCSD(T)": 3.0}, "agreement": "They agree on its sign, and span 0.40 eV (14% of ωB97M-V's).", "of_which_eV": {"zero-point": -0.38, "spin–orbit": 0.0}}, {"ion pair": "e⁻ + C3H6 → allyl⁺ + H⁻ + e⁻", "eV": {"ωB97M-V": 10.95, "PBE0-D3(BJ)": 11.13, "r²SCAN-D4": 11.05, "B2GP-PLYP-D3(BJ)": 11.11, "CCSD(T)": 11.09}, "agreement": "They agree on its sign, and span 0.18 eV (2% of ωB97M-V's).", "of_which_eV": {"zero-point": -0.31, "spin–orbit": 0.0}}]}, {"parts": [{"species": "CH3CHCH", "spins": {"CH3CHCH": "doublet", "CH3CHCH⁺": "singlet", "CH3CHCH⁻": "singlet"}, "in_ωB97M-V_eV": {"adiabatic electron affinity": 0.77}, "notes": ["CH3CHCH⁺ has 1 stretched or broken C–H bond (2.04 Å) and 1 new C–H contact at a bonding distance (1.09 Å).", "In the search's def2-SVP, the lowest form with the neutral's bonds is a singlet 0.9 eV higher, which may not be a minimum."]}, {"species": "H", "name": "hydrogen atom", "spins": {"H": "doublet", "H⁺": "singlet", "H⁻": "singlet"}, "in_ωB97M-V_eV": {"adiabatic ionisation energy": 13.45, "adiabatic electron affinity": 0.76}}], "thresholds": [{"bond dissociation energy at 0 K": "C3H6 → CH3CHCH + H", "eV": {"ωB97M-V": 4.74, "PBE0-D3(BJ)": 4.59, "r²SCAN-D4": 4.51, "B2GP-PLYP-D3(BJ)": 4.68, "CCSD(T)": 4.73}, "agreement": "They agree on its sign, and span 0.23 eV (5% of ωB97M-V's).", "of_which_eV": {"zero-point": -0.38, "spin–orbit": 0.0}}, {"dissociative ionisation": "e⁻ + C3H6 → CH3CHCH⁺ (rearranged) + H + 2 e⁻", "eV": {"ωB97M-V": 11.9, "PBE0-D3(BJ)": 11.9, "r²SCAN-D4": 11.84, "B2GP-PLYP-D3(BJ)": 11.96, "CCSD(T)": 12.13}, "agreement": "They agree on its sign, and span 0.29 eV (2% of ωB97M-V's).", "of_which_eV": {"zero-point": -0.44, "spin–orbit": 0.0}, "dissociation_energy_of_C3H6⁺_into_these_in_ωB97M-V_eV": 2.46}, {"dissociative ionisation": "e⁻ + C3H6 → CH3CHCH + H⁺ + 2 e⁻", "eV": {"ωB97M-V": 18.19, "PBE0-D3(BJ)": 18.23, "r²SCAN-D4": 18.12, "B2GP-PLYP-D3(BJ)": 18.25, "CCSD(T)": 18.33}, "agreement": "They agree on its sign, and span 0.21 eV (1% of ωB97M-V's).", "of_which_eV": {"zero-point": -0.38, "spin–orbit": 0.0}, "dissociation_energy_of_C3H6⁺_into_these_in_ωB97M-V_eV": 8.75}, {"dissociative attachment": "e⁻ + C3H6 → CH3CHCH⁻ + H", "eV": {"ωB97M-V": 3.97, "PBE0-D3(BJ)": 3.99, "r²SCAN-D4": 3.96, "B2GP-PLYP-D3(BJ)": 3.99, "CCSD(T)": 3.97}, "agreement": "They agree on its sign, and span 0.03 eV (1% of ωB97M-V's).", "of_which_eV": {"zero-point": -0.42, "spin–orbit": 0.0}}, {"dissociative attachment": "e⁻ + C3H6 → CH3CHCH + H⁻", "eV": {"ωB97M-V": 3.98, "PBE0-D3(BJ)": 4.0, "r²SCAN-D4": 3.83, "B2GP-PLYP-D3(BJ)": 4.17, "CCSD(T)": 4.01}, "agreement": "They agree on its sign, and span 0.34 eV (9% of ωB97M-V's).", "of_which_eV": {"zero-point": -0.38, "spin–orbit": 0.0}}, {"ion pair": "e⁻ + C3H6 → CH3CHCH⁺ (rearranged) + H⁻ + e⁻", "eV": {"ωB97M-V": 11.14, "PBE0-D3(BJ)": 11.32, "r²SCAN-D4": 11.16, "B2GP-PLYP-D3(BJ)": 11.46, "CCSD(T)": 11.41}, "agreement": "They agree on its sign, and span 0.32 eV (3% of ωB97M-V's).", "of_which_eV": {"zero-point": -0.44, "spin–orbit": 0.0}}]}, {"parts": [{"species": "CH3CCH2", "spins": {"CH3CCH2": "doublet", "CH3CCH2⁺": "singlet", "CH3CCH2⁻": "singlet"}, "in_ωB97M-V_eV": {"adiabatic ionisation energy": 7.34, "adiabatic electron affinity": 0.65}}, {"species": "H", "name": "hydrogen atom", "spins": {"H": "doublet", "H⁺": "singlet", "H⁻": "singlet"}, "in_ωB97M-V_eV": {"adiabatic ionisation energy": 13.45, "adiabatic electron affinity": 0.76}}], "thresholds": [{"bond dissociation energy at 0 K": "C3H6 → CH3CCH2 + H", "eV": {"ωB97M-V": 4.56, "PBE0-D3(BJ)": 4.39, "r²SCAN-D4": 4.3, "B2GP-PLYP-D3(BJ)": 4.5, "CCSD(T)": 4.57}, "agreement": "They agree on its sign, and span 0.27 eV (6% of ωB97M-V's).", "of_which_eV": {"zero-point": -0.39, "spin–orbit": 0.0}}, {"dissociative ionisation": "e⁻ + C3H6 → CH3CCH2⁺ + H + 2 e⁻", "eV": {"ωB97M-V": 11.9, "PBE0-D3(BJ)": 11.9, "r²SCAN-D4": 11.84, "B2GP-PLYP-D3(BJ)": 11.96, "CCSD(T)": 12.13}, "agreement": "They agree on its sign, and span 0.29 eV (2% of ωB97M-V's).", "of_which_eV": {"zero-point": -0.44, "spin–orbit": 0.0}, "dissociation_energy_of_C3H6⁺_into_these_in_ωB97M-V_eV": 2.46}, {"dissociative ionisation": "e⁻ + C3H6 → CH3CCH2 + H⁺ + 2 e⁻", "eV": {"ωB97M-V": 18.02, "PBE0-D3(BJ)": 18.03, "r²SCAN-D4": 17.91, "B2GP-PLYP-D3(BJ)": 18.08, "CCSD(T)": 18.17}, "agreement": "They agree on its sign, and span 0.26 eV (1% of ωB97M-V's).", "of_which_eV": {"zero-point": -0.39, "spin–orbit": 0.0}, "dissociation_energy_of_C3H6⁺_into_these_in_ωB97M-V_eV": 8.57}, {"dissociative attachment": "e⁻ + C3H6 → CH3CCH2⁻ + H", "eV": {"ωB97M-V": 3.92, "PBE0-D3(BJ)": 3.93, "r²SCAN-D4": 3.88, "B2GP-PLYP-D3(BJ)": 3.93, "CCSD(T)": 3.91}, "agreement": "They agree on its sign, and span 0.05 eV (1% of ωB97M-V's).", "of_which_eV": {"zero-point": -0.43, "spin–orbit": 0.0}}, {"dissociative attachment": "e⁻ + C3H6 → CH3CCH2 + H⁻", "eV": {"ωB97M-V": 3.8, "PBE0-D3(BJ)": 3.8, "r²SCAN-D4": 3.62, "B2GP-PLYP-D3(BJ)": 3.99, "CCSD(T)": 3.85}, "agreement": "They agree on its sign, and span 0.37 eV (10% of ωB97M-V's).", "of_which_eV": {"zero-point": -0.39, "spin–orbit": 0.0}}, {"ion pair": "e⁻ + C3H6 → CH3CCH2⁺ + H⁻ + e⁻", "eV": {"ωB97M-V": 11.14, "PBE0-D3(BJ)": 11.32, "r²SCAN-D4": 11.16, "B2GP-PLYP-D3(BJ)": 11.46, "CCSD(T)": 11.41}, "agreement": "They agree on its sign, and span 0.32 eV (3% of ωB97M-V's).", "of_which_eV": {"zero-point": -0.44, "spin–orbit": 0.0}}]}], "notes": ["In ωB97M-V the lowest dissociative ionisation here is e⁻ + C3H6 → allyl⁺ + H + 2 e⁻, at 11.71 eV. It's the lowest in the other methods too.", "In ωB97M-V the lowest dissociative attachment here is e⁻ + C3H6 → allyl + H⁻, at 2.94 eV. It's the lowest in the other methods too."]}, "structures": [{"species": "C3H6", "spin": "singlet", "in_ωB97X-D3(BJ)": {"parts": [{"part": "CH2", "count": 1, "distances_Å": {"C–H": [1.085, 1.087]}, "Hirshfeld_charge_e": -0.02}, {"part": "CH", "count": 1, "distances_Å": {"C–C": [1.326, 1.5], "C–H": 1.089}, "Hirshfeld_charge_e": -0.02}, {"part": "CH3", "count": 1, "distances_Å": {"C–H": [1.092, 1.094, 1.094]}, "Hirshfeld_charge_e": 0.04}], "zero_point_energy_eV": 2.184, "atoms_Å": "C 0.000 0.000 0.000; C -0.669 -1.039 -0.481; C -1.836 -0.946 -1.420; H -0.270 1.019 -0.265; H 0.840 -0.129 0.674; H -0.367 -2.042 -0.187; H -2.726 -1.406 -0.980; H -1.628 -1.479 -2.353; H -2.068 0.093 -1.660"}}, {"species": "C3H6⁺", "spin": "doublet", "⟨S²⟩_in_ωB97M-V": 0.75, "starts_relaxed": {"by the learned potential": 46, "by DFT": 2}, "in_ωB97X-D3(BJ)": {"parts": [{"part": "CH2", "count": 1, "distances_Å": {"C–H": [1.086, 1.087]}, "Hirshfeld_charge_e": 0.42, "Hirshfeld_spin": 0.55}, {"part": "CH", "count": 1, "distances_Å": {"C–C": [1.413, 1.448], "C–H": 1.089}, "Hirshfeld_charge_e": 0.29, "Hirshfeld_spin": 0.33}, {"part": "CH3", "count": 1, "distances_Å": {"C–H": [1.088, 1.104, 1.105]}, "Hirshfeld_charge_e": 0.3, "Hirshfeld_spin": 0.13}], "zero_point_energy_eV": 2.095, "atoms_Å": "C 0.000 0.000 0.000; C -0.594 -0.923 -0.890; C -1.646 -0.586 -1.825; H -0.329 1.036 0.020; H 0.792 -0.310 0.675; H -0.234 -1.951 -0.864; H -2.502 -1.260 -1.637; H -1.329 -0.895 -2.836; H -1.958 0.456 -1.808"}}], "run_times": ["ωB97X-D3(BJ) relaxations of a neutral species, with its vibrations, and its single points in four functionals and with spin–orbit coupling, and its ions at that structure, its Hartree–Fock orbitals and its dipole in small fields, in PySCF, 7 runs (1 to 9 atoms): 6 to 275 s each on 4 vCPUs (AMD EPYC).", "CCSD(T) in a quadruple-zeta basis, in PySCF, 20 runs (1 to 9 atoms): 4 to 129 s each on 4 vCPUs (AMD EPYC).", "search over the ions' shapes, conformers and spins, with the learned potential OrbMol-v2, 6 runs (4 to 9 atoms): 24 to 75 s each on 4 vCPUs (AMD EPYC).", "ωB97X-D3(BJ) relaxations of a cation, with its vibrations, and its single points in four functionals and with spin–orbit coupling, in PySCF, 7 runs (1 to 9 atoms): 4 to 270 s each on 4 vCPUs (AMD EPYC).", "ωB97X-D3(BJ) relaxations of an anion, in PySCF (9 atoms): 58 s on 4 vCPUs (AMD EPYC).", "ωB97X-D3(BJ) relaxations of an anion, with its vibrations, and its single points in four functionals and with spin–orbit coupling, in PySCF, 6 runs (1 to 8 atoms): 4 to 221 s each on 4 vCPUs (AMD EPYC).", "search over shapes, conformers and spins, with the learned potential OrbMol-v2, 2 runs (8 atoms): 18 to 21 s each on 4 vCPUs (AMD EPYC)."]}